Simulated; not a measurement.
{"formula": "YbNiSn", "space_group": "Pnma", "property": "Mössbauer parameters", "of": {"nucleus": "119Sn"}, "method": {"name": "r²SCAN", "program": "dft", "known_error": "In our tests its isomer shifts missed 27 measured ones by 0.12 mm/s on average, and its splittings were typically a quarter off, and too large for tin(II)."}, "notes": ["The parameters are for atoms at rest. Velocities are for the γ ray of 23.87 keV. The splitting has the sign of eQVzz, for the excited level's tabulated quadrupole moment Q of −132 mb (Stone, IAEA, INDC(NDS)-0833, 2021).", "The isomer shift is against CaSnO₃ or SnO₂, from the density at the nucleus by a straight line that is fitted to the measured shifts of 27 sites. How well it ranks similar crystals hasn't been tested.", "Spin–orbit coupling is left out, which can move the gradients at and beside Yb and Sn. In our tests it moved some heavy elements' by next to nothing, and Bi's in Bi₂Se₃ by over half.", "The remaining notes are on the crystal's structure and ground state.", "r²SCAN binds trivalent Yb too weakly, by about 0.6 eV for each Yb atom beyond its usual error, and divalent YbCl₂ by 0.4, in our tests against measurement. It also puts Yb's filled 4f levels too high, which narrows the gap of a compound of divalent Yb or closes it."], "caution": "The crystal's structure or ground state is in some doubt; see the notes after the results.", "values": {"sites": {"Sn": {"isomer_shift_mm_per_s": 1.72, "quadrupole_splitting_mm_per_s": -0.83, "Vzz_1e21_V_per_m2": 10.0, "asymmetry": 0.04, "Vzz_axis": "towards a neighbouring Ni"}}}, "structure": {"cell": {"a": 7.136, "b": 4.458, "c": 7.556}, "sites": [["Yb", "4c", -0.0164, 0.25, 0.1936], ["Ni", "4c", 0.1984, 0.25, 0.591], ["Sn", "4c", 0.3187, 0.25, 0.9158]], "relaxed_in": "r²SCAN", "starting_structure": "a measured one from the Crystallography Open Database"}, "ground_state": {"method": "r²SCAN", "program": "dft", "energy_above_hull_meV_per_atom": 0, "magnetic_order": "none"}, "notes_on_the_results": {"notes": ["By Löwdin's projections, Sn's valence shell holds 1.22 s and 3.01 p electrons, of which the p orbital along the axis of Vzz holds 0.95 electrons, and the two across it 1.03 each on average. These counts move charge from anions to cations, so they compare only between sites with like neighbours, and to about 0.03 electron. In our tests an imbalance of under 0.2 electron followed the gradient poorly. In a few test crystals an s electron was worth about +3.6 mm/s of shift, and a p electron −0.4.", "The remaining notes are on the crystal's structure and ground state.", "Learned potentials relaxed some other structures of this formula and put them higher, and DFT didn't calculate them, so one may still be lower.", "Spin–orbit coupling takes the ground state's density of states at the Fermi level from 1.00 to 2.05 per eV per atom. So large a change may come from a sharp peak, and is then unreliable."]}, "run_times": {"this_property": ["r²SCAN single point with electric field gradients, 2 runs (12 atoms): 28 s (400 k-points) and 33 s (792 k-points) on 16 vCPUs (AMD EPYC).", "r²SCAN single point (12 atoms, 400 k-points): 30 s on 16 vCPUs (AMD EPYC).", "Together these used 24 vCPU-minutes."]}}